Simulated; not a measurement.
{"formula": "AuGa2", "space_group": "Fm-3m", "property": "formation and cohesive energy", "units": {"formation energy": "eV per atom", "cohesive energy": "eV per atom"}, "notes": ["The measured volume is a single paper's, mostly at room temperature, and other papers' can differ from it by 1 or 2%.", "These energies are for 0 K, without zero-point motion, and without spin–orbit coupling unless their method names it.", "The starting structure is a measured one from the Crystallography Open Database, with 3 atoms in the primitive cell.", "A method without structure_from relaxed the crystal itself. Its time sums all of its runs on this crystal, with any search of magnetic orders. A method with structure_from starts from that ground state, whose runs its time leaves out, and so does one with relaxed_again_from, which then relaxes the crystal by its own method. Runs on elements and free atoms, which many crystals share, are mostly left out too. Machines differ, so like runs' times can differ severalfold. K-points are counted before symmetry."], "calculated": {"the local density approximation": [{"method": "LDA", "program": "our DFT code", "notes": ["Its PAW files were made for PBE, and in tests two programs' LDA formation energies typically differed by 0.01 eV per atom, and by 0.02 in oxides."], "values": {"formation energy": -0.257}, "volume_above_measured_percent": -2.1, "vCPU_hours": 0.034, "longest_run": "Our DFT code, LDA relaxation (3 atoms, 16×16×16 k-mesh, 5 steps): 10 s on 4 vCPUs (AMD EPYC)"}], "GGAs": [{"method": "AM05", "program": "VASP 6.6.1", "values": {"formation energy": -0.246}, "volume_above_measured_percent": 0.7}, {"method": "BLYP", "program": "our DFT code", "values": {"formation energy": -0.266}, "volume_above_measured_percent": 19.1, "vCPU_hours": 0.031, "longest_run": "Our DFT code, BLYP relaxation (3 atoms, 9×9×9 k-mesh, 6 steps): 5 s on 4 vCPUs (AMD EPYC)"}, {"method": "PBE", "program": "our DFT code", "values": {"formation energy": -0.241}, "volume_above_measured_percent": 7.4, "vCPU_hours": 0.034, "longest_run": "Our DFT code, PBE single point with band energies (3 atoms, 9×9×9 k-mesh, bands at 132 k-points): 6 s on 4 vCPUs (AMD EPYC)"}, {"method": "PBEsol", "program": "our DFT code", "values": {"formation energy": -0.248}, "volume_above_measured_percent": 1.0, "vCPU_hours": 0.034, "longest_run": "Our DFT code, PBEsol relaxation (3 atoms, 16×16×16 k-mesh, 5 steps): 6 s on 4 vCPUs (AMD EPYC)"}, {"method": "revPBE", "program": "our DFT code", "values": {"formation energy": -0.24}, "volume_above_measured_percent": 10.1, "vCPU_hours": 0.032, "longest_run": "Our DFT code, revPBE relaxation (3 atoms, 15×15×15 k-mesh, 5 steps): 6 s on 4 vCPUs (AMD EPYC)"}, {"method": "RPBE", "program": "our DFT code", "values": {"formation energy": -0.24}, "volume_above_measured_percent": 11.2, "vCPU_hours": 0.03, "longest_run": "Our DFT code, RPBE relaxation (3 atoms, 15×15×15 k-mesh, 5 steps): 6 s on 4 vCPUs (AMD EPYC)"}], "GGAs with dispersion forces": [{"method": "BEEF-vdW", "program": "VASP 6.6.1", "values": {"formation energy": -0.186}, "volume_above_measured_percent": 13.5}, {"method": "optB86b-vdW", "program": "VASP 6.6.1", "values": {"formation energy": -0.214}, "volume_above_measured_percent": 5.1}, {"method": "optB88-vdW", "program": "VASP 6.6.1", "values": {"formation energy": -0.22}, "volume_above_measured_percent": 8.8}, {"method": "PBE+D3", "program": "our DFT code", "values": {"formation energy": -0.212}, "volume_above_measured_percent": 2.7, "vCPU_hours": 0.038, "longest_run": "Our DFT code, PBE+D3 relaxation (3 atoms, 15×15×15 k-mesh, 5 steps): 7 s on 4 vCPUs (AMD EPYC)"}, {"method": "rev-vdW-DF2", "program": "VASP 6.6.1", "values": {"formation energy": -0.217}, "volume_above_measured_percent": 6.1}, {"method": "revPBE+D3", "program": "our DFT code", "values": {"formation energy": -0.185}, "volume_above_measured_percent": 0.9, "vCPU_hours": 0.031, "longest_run": "Our DFT code, revPBE+D3 relaxation (3 atoms, 16×16×16 k-mesh, 5 steps): 6 s on 4 vCPUs (AMD EPYC)"}, {"method": "rVV10", "program": "VASP 6.6.1", "values": {"formation energy": -0.206}, "volume_above_measured_percent": 12.5}, {"method": "vdW-DF-cx", "program": "VASP 6.6.1", "values": {"formation energy": -0.215}, "volume_above_measured_percent": 2.6}, {"method": "vdW-DF2", "program": "VASP 6.6.1", "values": {"formation energy": -0.233}, "volume_above_measured_percent": 30.6}, {"method": "vdW-DF3-opt2", "program": "VASP 6.6.1", "values": {"formation energy": -0.218}, "volume_above_measured_percent": 5.6}], "meta-GGAs": [{"method": "LAK", "program": "VASP 6.6.1", "values": {"formation energy": -0.156}, "volume_above_measured_percent": 7.7}, {"method": "MS2", "program": "VASP 6.6.1", "values": {"formation energy": -0.253}, "volume_above_measured_percent": 0.3}, {"method": "OFR2", "program": "VASP 6.6.1", "notes": ["In our tests this functional took one or more elements, which it isn't run on, to energies that seem too low by over 0.1 eV per atom. A compound could do the same."], "values": {"formation energy": -0.225}, "volume_above_measured_percent": 0.4}, {"method": "revTPSS", "program": "VASP 6.6.1", "notes": ["In our tests this functional took one or more elements, which it isn't run on, to energies that seem too low by over 0.1 eV per atom. A compound could do the same."], "values": {"formation energy": -0.189}, "volume_above_measured_percent": 0.7}, {"method": "r²SCAN", "program": "our DFT code", "values": {"formation energy": -0.225, "cohesive energy": 3.26}, "volume_above_measured_percent": 1.8, "vCPU_hours": 0.052, "longest_run": "Our DFT code, r²SCAN relaxation (3 atoms, 16×16×16 k-mesh, 5 steps): 14 s on 4 vCPUs (Intel Xeon)"}, {"method": "r²SCAN", "program": "VASP 6.6.1", "values": {"formation energy": -0.219, "cohesive energy": 3.24}, "volume_above_measured_percent": 2.0}, {"method": "r²SCAN+D3", "program": "our DFT code", "values": {"formation energy": -0.214}, "volume_above_measured_percent": 0.0, "vCPU_hours": 0.04, "longest_run": "Our DFT code, r²SCAN+D3 relaxation (3 atoms, 16×16×16 k-mesh, 6 steps): 7 s on 4 vCPUs (AMD EPYC)"}, {"method": "r²SCAN+D4", "program": "our DFT code", "values": {"formation energy": -0.219}, "volume_above_measured_percent": 0.4, "vCPU_hours": 0.044, "longest_run": "Our DFT code, r²SCAN+D4 relaxation (3 atoms, 16×16×16 k-mesh, 6 steps): 13 s on 4 vCPUs (AMD EPYC)"}, {"method": "r²SCAN+rVV10", "program": "our DFT code", "values": {"formation energy": -0.212, "cohesive energy": 3.5}, "volume_above_measured_percent": 0.3, "vCPU_hours": 0.054, "longest_run": "Our DFT code, r²SCAN+rVV10 relaxation (3 atoms, 16×16×16 k-mesh, 6 steps): 15 s on 4 vCPUs (AMD EPYC)"}, {"method": "SCAN", "program": "VASP 6.6.1", "values": {"formation energy": -0.357}, "volume_above_measured_percent": -2.4}, {"method": "r²SCAN+rVV10, corrected for spin–orbit coupling", "program": "our DFT code", "structure_from": "r²SCAN+rVV10", "spin_orbit_shift_from": {"formation energy": "r²SCAN+rVV10+SOC in our DFT code"}, "values": {"formation energy": -0.24}, "vCPU_hours": 0.022, "longest_run": "Our DFT code, r²SCAN+rVV10+SOC single point with density of states (3 atoms, 14×14×14 k-mesh): 5 s on 16 vCPUs (AMD EPYC)"}, {"method": "r²SCAN, corrected for spin–orbit coupling", "program": "our DFT code", "structure_from": "r²SCAN", "spin_orbit_shift_from": {"formation energy": "r²SCAN+SOC in our DFT code"}, "values": {"formation energy": -0.253}, "vCPU_hours": 0.037, "longest_run": "Our DFT code, r²SCAN+SOC single point with density of states (3 atoms, 13×13×13 k-mesh): 33 s on 4 vCPUs (AMD EPYC 7R43)"}], "hybrid functionals": [{"method": "B3LYP", "program": "our DFT code", "values": {"formation energy": -0.242}, "volume_above_measured_percent": 13.2, "vCPU_hours": 0.53, "longest_run": "Our DFT code, B3LYP relaxation (3 atoms, 7×7×7 k-mesh, 5 steps): 1.8 min on 16 vCPUs (AMD EPYC)"}, {"method": "HSE06", "program": "our DFT code", "values": {"formation energy": -0.232}, "volume_above_measured_percent": 3.6, "vCPU_hours": 0.35, "longest_run": "Our DFT code, HSE06 relaxation (3 atoms, 7×7×7 k-mesh, 4 steps): 66 s on 16 vCPUs (Intel Xeon)"}, {"method": "HSE06+D3", "program": "our DFT code", "values": {"formation energy": -0.205}, "volume_above_measured_percent": -3.1, "vCPU_hours": 0.25, "longest_run": "Our DFT code, HSE06+D3 relaxation (3 atoms, 7×7×7 k-mesh, 4 steps): 45 s on 16 vCPUs (Intel Xeon)"}, {"method": "HSEsol", "program": "our DFT code", "values": {"formation energy": -0.239}, "volume_above_measured_percent": -0.9, "vCPU_hours": 0.25, "longest_run": "Our DFT code, HSEsol relaxation (3 atoms, 7×7×7 k-mesh, 4 steps): 44 s on 16 vCPUs (AMD EPYC)"}, {"method": "PBE0", "program": "our DFT code", "values": {"formation energy": -0.219}, "volume_above_measured_percent": 2.6, "vCPU_hours": 0.27, "longest_run": "Our DFT code, PBE0 relaxation (3 atoms, 7×7×7 k-mesh, 4 steps): 50 s on 16 vCPUs (Intel Xeon)"}, {"method": "r²SCAN0", "program": "our DFT code", "values": {"formation energy": -0.231}, "volume_above_measured_percent": -1.5, "vCPU_hours": 0.27, "longest_run": "Our DFT code, r²SCAN0 relaxation (3 atoms, 7×7×7 k-mesh, 5 steps): 49 s on 16 vCPUs (AMD EPYC)"}, {"method": "r²SCANh", "program": "our DFT code", "values": {"formation energy": -0.227}, "volume_above_measured_percent": 0.3, "vCPU_hours": 0.24, "longest_run": "Our DFT code, r²SCANh relaxation (3 atoms, 7×7×7 k-mesh, 5 steps): 42 s on 16 vCPUs (AMD EPYC)"}, {"method": "HSE06, corrected for spin–orbit coupling", "program": "our DFT code", "structure_from": "HSE06", "spin_orbit_shift_from": {"formation energy": "r²SCAN+SOC in our DFT code"}, "values": {"formation energy": -0.258}, "vCPU_hours": 0.013, "longest_run": "Our DFT code, r²SCAN+SOC single point with density of states (3 atoms, 13×13×13 k-mesh): 12 s on 4 vCPUs (AMD EPYC)"}]}}